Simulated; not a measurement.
{"formula": "CuVS2", "space_group": "R3m", "property": "effective masses", "method": {"name": "r²SCAN without spin–orbit coupling or phonons, as the bare bands' conductivity masses, averaged over each edge's carriers at 300 K", "program": "The DFT code and BoltzTraP2 26.3.1", "known_error": "We have no test on magnets or on bands as narrow as its holes', whose masses depend strongly on the functional, and whose real carriers often hop as small polarons."}, "notes": ["A carrier's mass is the harmonic mean over directions.", "The distance to the next band is the least at one k-point, among the states within 0.1 eV of the edge.", "The masses are averaged over magnetic domains.", "The moments are held in their order, which a real crystal may have lost at 300 K. Another order, even of nearly the same energy, can halve or double a heavy mass.", "The magnetic cell is 4 times as large as the crystal's primitive cell. That folds the bands, so the next band can be the same one, brought from another wavevector.", "The remaining notes are on the crystal's structure and ground state.", "r²SCAN can choose the wrong magnetic order, or give one to a crystal that really has none."], "caution": "Some of these results are doubtful; see the notes after them.", "structure": {"cell": {"a": 3.32, "c": 19.346}, "sites": [["Cu", "3a", 0, 0, 0], ["V", "3a", 0, 0, 0.1469], ["S", "3a", 0, 0, 0.7358], ["S", "3a", 0, 0, 0.887]], "relaxed_in": "r²SCAN", "starting_structure": "a calculated one from the Alexandria database"}, "values": {"electron_mass_mₑ": 2.6, "electron_masses_by_direction_mₑ": {"in the ab plane": 2.7, "along c": 2.6}, "electron_density_of_states_mass_mₑ": 4.9, "effective_density_of_conduction_states_at_300_K_per_cm3": 2.7e+20, "distance_to_the_next_conduction_band_of_its_spin_eV": 0.28, "hole_mass_mₑ": 3.2, "hole_masses_by_direction_mₑ": {"in the ab plane": 3.1, "along c": 3.5}, "hole_density_of_states_mass_mₑ": 4.9, "effective_density_of_valence_states_at_300_K_per_cm3": 2.8e+20, "distance_to_the_next_valence_band_of_its_spin_eV": 0.13}, "ground_state": {"method": "r²SCAN", "program": "dft", "energy_above_hull_meV_per_atom": 104, "magnetic_order": "antiferromagnetic"}, "notes_on_the_results": {"notes": ["The gap of these bands, 0.41 eV, is well under HSE06's, 1.38, but HSE06 can overstate the gaps of such compounds, so either may be the nearer.", "The real crystal may be a metal, without these band edges.", "The remaining notes are on the crystal's structure and ground state.", "A non-collinear magnetic order, of which none was calculated, is likely to be lower.", "Without a U, the gap in r²SCAN of a compound with moments on an open d shell can be several times too narrow."]}, "run_times": {"this_property": ["r²SCAN single point with band energies, 6 runs (16 atoms, 200 k-points, spin-polarised): from 21 s (bands at 2 k-points) to 93 s (bands at 320 k-points) on 16 vCPUs (AMD EPYC), summing to 6.5 min.", "BoltzTraP2, band interpolation and Boltzmann transport (16 atoms, 10 bands, 579 irreducible k-points): 9 s on 4 vCPUs (Intel Xeon).", "Together these used 1.7 vCPU-hours."]}}